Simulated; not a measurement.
{"formula": "Fe", "space_group": "Im-3m", "property": "relaxed structure and ground state", "method": {"name": "vdW-DF-cx", "program": "VASP 6.6.1", "in_general": "The crystal is relaxed with density functional theory in VASP, a plane-wave PAW code, using vdW-DF-cx, a nonlocal van der Waals functional, with spin. DFT starts from a learned potential's guess (PET-MAD or PET-OMat) where that lies near the starting structure, and from the starting structure too where the guess goes far. A few collinear magnetic orders are tried wherever a moment survives, and the relaxation keeps the starting symmetry unless such an order lowers it. All this is at 0 K, for perfectly ordered crystals, without zero-point energy, spin–orbit coupling or a Hubbard U. VASP gives the energies, forces and stresses, and our own optimiser moves the atoms and the cell, with the stress corrected for the finite cutoff.", "caveats": ["This functional's exchange is a GGA's, which makes a magnetic insulator's gap far too narrow, or closes it. In our test rev-vdW-DF2 gave NiCl₂ 1.0 eV, where HSE06 gave 4.2."]}, "notes": ["This functional's exchange is a GGA's, which makes a magnetic insulator's gap far too narrow, or closes it. In our test rev-vdW-DF2 gave NiCl₂ 1.0 eV, where HSE06 gave 4.2."], "structure": {"cell": {"a": 2.795}, "sites": [["Fe", "2a", 0, 0, 0]], "relaxed_in": "vdW-DF-cx", "starting_structure": "a measured one from the Crystallography Open Database", "before_relaxation": {"space_group": "Im-3m", "cell": {"a": 2.865}, "sites": [["Fe", "2a", 0, 0, 0]]}}, "values": {"volume_Å3_per_atom": 10.92, "density_g_per_cm3": 8.49, "formation_energy_eV_per_atom": 0.0, "band_gap_eV": 0.0, "magnetic_order": "ferromagnetic", "net_spin_moment_μB_per_formula_unit": 2.15, "largest_atomic_spin_moment_μB": 2.18}, "measured": ["Measured at 298 K: a = 2.865 Å (Zhang and Guyot, Physics and Chemistry of Minerals, 1999; COD 9006587). The relaxed volume is 7.2% smaller."], "notes_on_the_results": {"notes": ["Relaxed Fe: space group Im-3m, 1 atom in the primitive cell, 10.92 Å³ per atom, 8.49 g/cm³", "Neighbours: Fe has 14 Fe (8 at 2.42 and 6 at 2.80 Å).", "Formation energy: 0.000 eV per atom, from ferromagnetic bcc Fe (space group Im-3m).", "Magnetism: ferromagnetic, with a net moment of 2.15 μB per formula unit (μ₀M = 2.292 T). The moments within atomic spheres, whose radii are about 0.4 of each atom's shortest bond and so grow with it, are Fe 2.18 μB.", "This is the lowest state found from nine collinear starts. On the structure relaxed from parallel spins, rougher runs with fewer k-points give the states these energies in meV per Fe, by the share of Fe–Fe pairs that are opposed: parallel, 0; 1/4 at 2.42 Å and 1/3 at 2.79 Å, +83; half at 2.42 Å and all at 2.79 Å, +171; half at 2.42 Å and 1/3 at 2.79 Å, +183; half at 2.42 Å and 2/3 at 2.79 Å, +209; all at 2.42 Å and none at 2.79 Å (1.2 μB on Fe), +422. One opposed order ends in a cell of another shape, which differs from this one by a strain of up to 21%, and lies 56 meV per Fe above this state. That isn't a coupling of the spins, so the list's differences are counted instead. An order that turns over less often, as with two layers up and two down, or unevenly, as with one spin in four, lies closer to parallel spins, at +64 meV per Fe with the full k-points, but isn't counted as the best other state. The list leaves out the state without moments, which lies at +464.", "Band gap (vdW-DF-cx): none, so it is a metal. The density of states at the Fermi level, averaged over about 0.1 eV, is 0.96 per eV per atom. Its spin polarisation is 48%, in favour of the majority spin."]}, "run_times": {"this_calculation": ["VASP, vdW-DF-cx single point, 11 runs (light settings): from 9 s (1 atom, 16×16×16 k-mesh) to 76 s (2 atoms, 2,048 k-points, spin-polarised) on 16 vCPUs, summing to 6.2 min.", "The learned potential PET-OMat, finite-difference Hessian to precondition DFT's relaxation, 8 runs: from 9 s (2 atoms) to 11 s (4 atoms) on 4 vCPUs (AMD EPYC), summing to 79 s.", "VASP, vdW-DF-cx relaxation, 8 runs (spin-polarised): from 61 s (1 atom, 16×16×16 k-mesh, 3 steps) to 14 min (4 atoms, 2,592 k-points, 5 steps) on 16 vCPUs, summing to 33 min.", "VASP, vdW-DF-cx single point with band energies (1 atom, 22×22×22 k-mesh, bands at 331 k-points, spin-polarised): 30 s on 16 vCPUs (Intel Xeon).", "Together these used 11 vCPU-hours."]}}